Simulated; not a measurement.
{"formula": "CrNi6Rh2", "space_group": "C2/m", "property": "relaxed structure and formation energy", "method": {"name": "r²SCAN", "program": "dft", "known_error": "On magnetic metals in our tests, it missed measured formation enthalpies by 0.08 eV per atom and volumes by 2% on average. Its competing phases and elements may have used any of our builds. Put on one zero, their energies agreed within 0.13 meV per atom in nine of ten, but about one magnetic run in fifty ended in another state."}, "notes": ["A learned potential took the relaxation's first steps, and DFT finished it. No distortion of lower symmetry was looked for, except any that an order of spins or orbitals brings, so the crystal may be unstable against one.", "The hull is built from a list of measured and predicted phases of these elements, in the same method. Most of those were relaxed by a learned potential and then loosely by DFT, which in a few left the potential's cell as it was.", "In our tests the cohesive energies of 22 transition metals missed by 0.4 eV per atom on average, and a compound carries its elements' errors in proportion.", "The states at the Fermi level are averaged over about 0.1 eV.", "A label such as Ni1 counts that element's sites, in the structure's order.", "The formation energy is relative to antiferromagnetic bcc Cr, ferromagnetic fcc Ni and fcc Rh.", "Our list of phases has no other structure of this formula, so none was compared.", "r²SCAN puts the magnetic metals Cr, Fe and Co too low in energy beside many of their compounds, so one that has been made can seem unstable, most of all where that element is among its competing phases. In our tests, the formation energies of CoSb, Co₂P, Zr₂Co, HfCo₂, FeGe, FeSi and Cr₃Si lay about 0.1 to 0.2 eV per atom above measured ones, but those of Pt's alloys with Cr or Fe (CrPt₃, FePt, FePt₃ and Fe₃Pt) lay about as far below.", "A non-collinear magnetic order, of which none was calculated, may be lower.", "r²SCAN can give a metal moments that are too large, or that the real one lacks, and can choose the wrong order."], "caution": "Some of these results are doubtful; see the notes after them.", "structure": {"cell": {"a": 8.085, "b": 3.581, "c": 7.637, "beta": 108.89}, "sites": [["Cr", "2a", 0, 0, 0], ["Ni", "4i", -0.0003, 0, 0.6616], ["Ni", "4i", 0.3343, 0, 0.1154], ["Ni", "4i", 0.338, 0, 0.4489], ["Rh", "4i", 0.3315, 0, 0.7749]], "relaxed_in": "r²SCAN", "before_relaxation": {"source": "a calculated one from the Alexandria database", "space_group": "C2/m", "cell": {"a": 8.153, "b": 3.591, "c": 7.699, "beta": 108.98}, "sites": [["Cr", "2a", 0, 0, 0], ["Ni", "4i", 0.0025, 0, 0.6648], ["Ni", "4i", 0.3324, 0, 0.1119], ["Ni", "4i", 0.3375, 0, 0.449], ["Rh", "4i", 0.3363, 0, 0.779]]}}, "values": {"formation_energy_eV_per_atom": 0.008, "energy_above_hull_meV_per_atom": 59, "cohesive_energy_eV_per_atom": 4.69, "band_gap_eV": 0.0, "states_at_fermi_level_per_eV_per_atom": 1.2, "unenhanced_sommerfeld_coefficient_mJ_per_K2_per_mol_of_atoms": 2.82, "density_g_per_cm3": 9.68, "volume_Å3_per_atom": 11.62, "magnetic_order": "ferrimagnetic", "kind_of_order_is_decided_in_this_method": false, "net_moment_μB_per_formula_unit": 2.26, "dimensions_of_bonding": 3, "is_polar": false, "nearest_neighbours_Å": {"Ni–Ni": 2.47, "Ni–Rh": 2.51, "Cr–Rh": 2.55}, "neighbours": {"Cr": "4 Rh at 2.55 Å and 8 Ni (6 at 2.56 and 2 at 2.58 Å) [cuboctahedron]", "Ni1": "8 Ni at 2.47 to 2.58 Å, 3 Rh (1 at 2.54 and 2 at 2.56 Å) and 1 Cr at 2.58 Å [cuboctahedron]", "Ni2": "5 Ni (3 at 2.54 and 2 at 2.57 Å), 4 Rh (2 at 2.54, 1 at 2.56 and 1 at 2.59 Å) and 3 Cr at 2.56 Å [cuboctahedron]", "Ni3": "9 Ni at 2.48 to 2.58 Å and 3 Rh (1 at 2.51 and 2 at 2.55 Å) [cuboctahedron]", "Rh": "10 Ni at 2.51 to 2.59 Å and 2 Cr at 2.55 Å [cuboctahedron]"}, "shortest_distances_of_other_pairs_Å": {"Cr–Cr": 3.58, "Rh–Rh": 3.58}, "lowest_mixture_of_other_formulas": [{"formula": "Ni", "share_of_atoms": 0.667}, {"formula": "CrRh3", "space_group": "Pm-3m", "share_of_atoms": 0.222, "formation_energy_eV_per_atom": -0.155, "structure_is_from": "the Materials Project"}, {"formula": "CrRh", "space_group": "P4/mmm", "share_of_atoms": 0.111, "formation_energy_eV_per_atom": -0.15, "structure_is_by_analogy": true}], "energy_above_that_mixture_meV_per_atom": 59}, "notes_on_the_results": {"notes": ["The magnetic order is undecided, since the lowest states are too close to rank with confidence."]}, "run_times": {"relaxation_and_ground_state": ["The learned potential PET-OMat, first guess at the structure, which DFT may not use (9 atoms): 10 s on 4 vCPUs (AMD EPYC).", "r²SCAN single point, 7 runs (9 atoms): from 23 s (300 k-points, light settings) to 67 s (300 k-points, spin-polarised, light settings) on 4 vCPUs (Intel Xeon), summing to 5.3 min.", "r²SCAN single point, 19 runs (spin-polarised): from 8 s (9 atoms, 320 k-points, light settings) to 3.3 min (18 atoms, 480 k-points) on 16 vCPUs, summing to 12 min.", "r²SCAN relaxation, 5 runs (spin-polarised): from 19 s (9 atoms, 384 k-points, 5 steps) to 69 s (18 atoms, 192 k-points, 5 steps) on 16 vCPUs, summing to 3.8 min.", "r²SCAN single point, 3 runs (18 atoms, spin-polarised, light settings): from 2.2 min (200 k-points) to 3.2 min (160 k-points) on 16 vCPUs, summing to 8.5 min.", "r²SCAN single point, 3 runs (18 atoms, spin-polarised, light settings): from 6.1 min (150 k-points) to 12 min (200 k-points) on 32 vCPUs (Intel Xeon), summing to 30 min.", "r²SCAN single point, with its SCF unconverged, 3 runs (18 atoms, spin-polarised, light settings): from 4.3 min to 5.3 min (both of those: 200 k-points) on 16 vCPUs (AMD EPYC), summing to 14 min.", "r²SCAN single point with band energies, 2 runs (9 atoms, 960 k-points, bands at 258 k-points, spin-polarised): 30 to 31 s each on 16 vCPUs (AMD EPYC).", "Together these used 27 vCPU-hours."]}}